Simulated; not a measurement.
{"formula": "Y6Si2SbTe3", "space_group": "C2/m", "property": "electric field gradients and quadrupole couplings", "method": {"name": "r²SCAN+rVV10", "program": "dft", "known_error": "In our tests on 74 crystals, 83 quadrupole couplings of various elements lay typically 10% from the measured ones, and within 25% four times in five, though small ones can be far off."}, "notes": ["The gradients are for atoms at rest. Vzz is the tensor's principal value of largest size. A coupling is the size of eQVzz/h, for the isotope's tabulated quadrupole moment Q (Stone, IAEA, INDC(NDS)-0833, 2021). A site's number counts its element's sites in the structure's order.", "Spin–orbit coupling is left out, which can move the gradients at and beside Sb and Te. In our tests it moved some heavy elements' by next to nothing, and Bi's in Bi₂Se₃ by over half."], "caution": "Some of these results are doubtful; see the notes after them.", "values": {"sites": {"Y1": {"Vzz_1e21_V_per_m2": 1.28, "asymmetry": 0.7}, "Y2": {"Vzz_1e21_V_per_m2": 1.03, "asymmetry": 0.31}, "Y3": {"Vzz_1e21_V_per_m2": -1.3, "asymmetry": 0.2}, "Si": {"Vzz_1e21_V_per_m2": 0.33, "asymmetry": 0.7}, "Sb": {"Vzz_1e21_V_per_m2": 1.49, "asymmetry": 0.86, "Vzz_axis": "at 64° to its shortest bond (to Y)", "isotope": "121Sb", "quadrupole_coupling_size_MHz": 19.5, "highest_NQR_line_MHz": 5.29}, "Te1": {"Vzz_1e21_V_per_m2": 1.41, "asymmetry": 0.91}, "Te2": {"Vzz_1e21_V_per_m2": 0.89, "asymmetry": 0.15}}}, "structure": {"cell": {"a": 18.787, "b": 4.261, "c": 8.646, "beta": 104}, "sites": [["Y", "4i", 0.1676, 0, 0.1101], ["Y", "4i", 0.1744, 0, 0.5671], ["Y", "4i", 0.4882, 0, 0.7492], ["Si", "4i", 0.3322, 0, 0.6646], ["Sb", "2a", 0, 0, 0], ["Te", "2c", 0, 0, 0.5], ["Te", "4i", 0.3369, 0, 0.166]], "relaxed_in": "r²SCAN+rVV10", "starting_structure": "a calculated one from the Alexandria database"}, "ground_state": {"method": "r²SCAN+rVV10", "program": "dft", "energy_above_hull_meV_per_atom": 4, "magnetic_order": "none"}, "notes_on_the_results": {"notes": ["By Löwdin's projections, Sb's p orbital along the axis of Vzz holds 1.35 electrons, and the two across it 1.33 each on average. These counts move charge from anions to cations, so they compare only between sites with like neighbours, and to about 0.03 electron. In our tests an imbalance of under 0.2 electron followed the gradient poorly.", "At Y1, Y2, Y3, Si, Te1 and Te2, a coarser mesh of k-points may change the gradient by up to a quarter, or by 0.04 × 10²¹ V/m² where it is small.", "Where the asymmetry is near 1, Vzz's sign and axis say little."]}, "run_times": {"this_property": ["r²SCAN+rVV10 single point with electric field gradients, 2 runs (12 atoms): 15 s (288 k-points) and 27 s (600 k-points) on 16 vCPUs (AMD EPYC).", "r²SCAN+rVV10 single point (12 atoms, 288 k-points): 21 s on 16 vCPUs (AMD EPYC).", "Together these used 17 vCPU-minutes."]}}